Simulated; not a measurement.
{"material": "amorphous Si₉₄Y₆ oxynitride with 35% N", "nominal_atomic_percent": {"N": 21.92, "O": 40.72, "Si": 35.12, "Y": 2.24}, "how_its_cells_were_made": "The learned potential PET-MAD-S 1.6 cooled 6 melts of about 101 atoms (starting temperature 4000 to 4500 K) at 87 to 99 K/ps, with its pressure corrected to DFT's, to 45% of their starting temperature, and then to 300 K in a few ps. VASP, in r²SCAN+rVV10 without spin, then relaxed each glass's atoms and volume at 0 K. Springs kept the hot anions from pairing. So fast a quench leaves more disorder than a real glass has, and the composition may really crystallise or unmix.", "cell": "Number 2 of 6. One cell's values scatter about the glass's.", "atoms_in_the_cell": {"N": 22, "O": 42, "Si": 36, "Y": 2}, "structure": {"method": "A learned potential's quench, last relaxed in r²SCAN+rVV10 by our DFT code.", "cubic_cell_side_angstrom": 11.037, "positions_angstrom": {"N": [[4.17, 4.7, 7.94], [7.62, 10.08, 1.91], [3.0, 9.75, 2.01], [3.66, 9.31, 5.0], [5.25, 8.05, 1.6], [2.42, 7.31, 3.52], [1.8, 0.69, 9.43], [2.0, 9.55, 7.48], [1.3, 9.97, 3.73], [3.86, 5.45, 2.2], [2.49, 3.44, 9.44], [6.15, 6.76, 9.02], [2.73, 7.31, 0.72], [10.19, 0.13, 4.07], [5.11, 3.63, 5.32], [4.86, 2.22, 7.92], [1.91, 7.43, 6.15], [10.94, 2.77, 8.64], [5.37, 4.08, 10.01], [2.99, 9.1, 10.18], [6.04, 6.03, 3.8], [5.53, 0.01, 6.15]], "O": [[6.43, 6.82, 6.34], [6.52, 1.35, 1.75], [10.45, 5.45, 9.11], [0.25, 10.36, 1.11], [1.56, 1.23, 2.32], [4.43, 8.17, 7.33], [9.27, 0.78, 9.53], [10.83, 9.15, 5.69], [4.18, 10.76, 8.58], [2.49, 2.4, 5.73], [7.53, 3.39, 0.59], [1.04, 5.68, 1.85], [4.98, 3.21, 1.3], [9.61, 5.71, 2.75], [0.18, 3.46, 2.66], [10.69, 7.75, 7.79], [5.3, 10.75, 3.43], [8.34, 7.19, 4.56], [6.28, 8.78, 4.69], [2.93, 5.05, 5.11], [0.38, 2.25, 0.16], [7.9, 7.46, 1.94], [8.99, 1.91, 2.3], [7.04, 8.81, 8.12], [1.3, 4.84, 7.46], [6.57, 4.36, 7.66], [9.9, 4.45, 6.7], [0.46, 7.66, 10.22], [3.42, 3.03, 3.4], [2.51, 6.39, 9.21], [10.56, 0.63, 7.1], [0.54, 5.57, 4.43], [6.23, 5.58, 1.04], [7.03, 8.77, 10.78], [8.56, 2.34, 7.34], [8.89, 7.44, 9.65], [6.94, 3.56, 3.13], [10.15, 8.36, 3.19], [2.38, 3.44, 1.14], [7.54, 0.83, 4.07], [9.49, 2.54, 4.88], [7.66, 4.28, 5.43]], "Si": [[5.29, 3.62, 6.97], [6.06, 4.09, 0.48], [3.67, 3.79, 2.02], [9.02, 7.2, 3.08], [2.1, 7.6, 10.25], [1.47, 10.64, 2.11], [7.51, 2.59, 1.99], [2.46, 6.41, 2.07], [1.09, 2.6, 1.59], [2.51, 4.94, 8.5], [6.75, 7.24, 4.81], [8.83, 3.39, 6.12], [9.77, 1.53, 8.19], [5.23, 10.04, 4.89], [9.08, 1.28, 3.92], [1.94, 6.31, 4.87], [3.37, 3.48, 4.94], [4.89, 0.6, 7.47], [6.73, 0.12, 2.8], [3.68, 8.72, 0.82], [10.71, 9.59, 4.11], [1.19, 2.19, 9.66], [10.39, 7.05, 9.2], [0.71, 8.49, 6.84], [5.94, 7.73, 7.57], [0.04, 5.07, 2.96], [2.62, 10.37, 9.02], [2.7, 9.0, 3.59], [7.37, 7.93, 9.48], [3.13, 8.63, 6.48], [4.14, 3.22, 9.15], [5.7, 5.19, 8.78], [6.93, 8.66, 1.37], [6.41, 4.4, 4.4], [5.35, 6.35, 2.19], [10.86, 4.33, 7.99]], "Y": [[0.93, 0.76, 5.61], [9.47, 0.23, 0.54]]}}, "density": {"method": "The volume that VASP's r²SCAN+rVV10 gave after the learned potential's quench.", "known_error": "It was 4% from the measured density (root mean square) in 45 oxide glasses and dense films.", "g_per_cm3": 2.68}, "thermal_conductivity": {"method": "Calculated by the harmonic theory of Allen and Feldman, in r²SCAN+rVV10 without spin, by our plane-wave PAW DFT code. That relaxed the cell's atoms again at its volume, to 0.003 eV/Å, and found its force constants by perturbation theory, at 500 eV and Γ. They were interpolated to 4×4×4 wavevectors, with the long-ranged forces of the Born charges. A mode's diffusivity sums its couplings to the others by the heat flux, and we gave that sum's delta function a Gaussian's standard deviation of 1.6 meV, which is four spacings of the lower half of the modes. The modes have Bose–Einstein statistics, and the structure is frozen at every temperature. Anharmonicity, the long free paths of sound waves, any electrons' heat and a film's interfaces are left out.", "known_error": "It usually reads low, and it failed its check on films. For about 55 bulk oxide glasses at room temperature, it gave a median 0.8 of the measured value, and 0.65 to 1.1 for eight in ten. About a quarter of those were measured as diffusivities, which we multiplied by our own heat capacities. For 19 oxide and nitride films the median was 0.8 too, but that range was 0.5 to 1.6, and it predicted the changes between one laboratory's films no better than assuming none. In–Zn and In–Ga–Zn oxides read 0.45 to 0.75, and no oxide of Hf or Zr could be checked. Other temperatures are nearly unchecked, and the cold values can be much lower still, as Si₃N₄'s was at 100 K.", "at_300_k_w_per_m_k": 1.0, "along_x_y_and_z_at_300_k_w_per_m_k": [0.957, 1.01, 1.04], "by_temperature_w_per_m_k": {"100 K": 0.437, "150 K": 0.65, "200 K": 0.804, "250 K": 0.917, "300 K": 1.0, "400 K": 1.11, "500 K": 1.19, "600 K": 1.23}}, "dielectric_response": {"method": "Perturbation theory in r²SCAN+rVV10 by our DFT code, on a shifted 2×2×2 mesh, with the ions' part from the harmonic modes at Γ. One soft mode can dominate that part in a cell.", "known_error": "These weren't themselves checked against measurements. In 356 oxide cells both constants were a median 2% above those of a method in VASP, whose static constant erred by about 25% against measured oxides. That one was 1.6 to 1.8 times too high for five of nine films with much La or Zr, and only 0.4 to 0.6 of the four highest measured constants, those of Nb₂O₅, SrTa₂O₆, LaLuO₃ and a bismuth borate.", "electronic_dielectric_constant": 2.84, "static_dielectric_constant": 7.4, "mean_born_charges_e": {"N": -2.12, "O": -1.78, "Si": 3.18, "Y": 3.61}}, "run_times": ["r²SCAN+rVV10 relaxation, perturbation theory with a field and Allen–Feldman sums in our DFT code (102 atoms): 418 s on 16 vCPUs (AMD EPYC)."]}